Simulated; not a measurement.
{"formula": "RhRuO4", "space_group": "Cmmm", "property": "Bader charges", "method": {"name": "r²SCAN, with Bader's analysis of the density", "program": "our DFT code", "known_error": "In our tests on over 100 crystals, our DFT code's and VASP's mean charges of an element differed by 0.01 e in the median, and by about 0.3 e at most, in perchlorates, where our DFT code's match a calculation with all the electrons."}, "notes": ["A Bader charge is not an oxidation state: in a salt it's usually smaller, and in an alloy it also counts how the atoms share the space.", "Our own script averages the atoms' charges, and gives any maximum of the density on a bond between two like atoms of a non-metal or metalloid to those atoms.", "Electrons between the atoms, as in an electride, count as an atom's unless the density has a maximum there.", "The remaining notes are on the crystal's structure and ground state.", "Without a U, r²SCAN can turn an insulating oxide or halide with moments into a metal.", "r²SCAN can give a metal moments that are too large, or that the real one lacks, and can choose the wrong order."], "caution": "The crystal's structure or ground state is in some doubt; see the notes after the results.", "structure": {"cell": {"a": 6.305, "b": 6.386, "c": 3.1}, "sites": [["Rh", "2a", 0, 0, 0], ["Ru", "2c", 0.5, 0, 0.5], ["O", "4h", 0.1979, 0, 0.5], ["O", "4i", 0, 0.3099, 0]], "relaxed_in": "r²SCAN", "starting_structure": "a calculated one from the Open Quantum Materials Database"}, "values": {"mean_charges_e": {"Rh": 1.62, "Ru": 1.96, "O": -0.9}, "mean_basin_volumes_Å3": {"Rh": 11.0, "Ru": 10.3, "O": 10.3}}, "ground_state": {"method": "r²SCAN", "program": "our DFT code", "energy_above_hull_meV_per_atom": 0, "magnetic_order": "antiferromagnetic"}, "notes_on_the_results": {"notes": ["The remaining notes are on the crystal's structure and ground state.", "The ground state leaves out spin–orbit coupling, which is strong on Ru, and can change or remove the moments, and with them the order and any gap."]}, "run_times": {"this_property": ["Our DFT code, r²SCAN single point with Bader charges (12 atoms, 720 k-points, spin-polarised): 20 s on 16 vCPUs (AMD EPYC)."]}}